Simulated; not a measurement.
{"material": "amorphous SiO₂/largely crystalline HfO₂ with an oxide layer of 75% P and 25% Po", "family": "dipole layers between amorphous silica and largely crystalline hafnia", "design": {"dopant": "P", "codopant": "Po", "share": 25}, "added_cations_1e14_per_cm2": {"P": 5.44, "Po": 1.81}, "method": "Learned potentials made this structure. NEP89 quenched the two films, and PET-MAD relaxed them, and then, with every mass set to 25 u, melted the middle of the stack at 5000 K, held it at 3200 K for 4.5 ps, cooled it to 1400 K in 9 ps and then to 100 K, and relaxed it. r²SCAN at 500 eV (PAW, Γ point, dipole correction) then relaxed it for up to 12 steps, towards 0.12 eV/Å. Atoms tagged 0 stayed where the potentials put them, and those tagged 2 moved as one body. The undoped stacks' and crystalline oxides' values were calculated beforehand in the DFT code, with the same PAW files. A threshold shift is the vacuum step of a blank, which is the same stack with a layer of HfO₂, less this stack's. In trials with P alone, no chain of bonds joined the silica to the hafnia in 3 of 16 cells. The shift of such a cell is that of two separate faces with the oxide between them, and not of a bonded gate stack.", "check_against_measurements": "This method missed its check: for six elements, differences between mean shifts were 0.32 V off, where 0.25 was allowed and predicting no change gives 0.44. That supports a large change's direction, and not its size. The other quantities are unchecked. No measured shift was compared for P. No measured shift was compared for Po.", "limits": "There is no silicon channel, gate metal or fixed charge, and the layer was put at the interface by hand. The potentials have no explicit long-range electrostatics. PET-MAD's energies favour large dipoles more than r²SCAN's do, so it probably exaggerates differences between layers. The slab's free faces can set its gap. The melt's height is fixed by an assumed volume for each oxide, which the added thickness mostly repeats.", "note": "This is one small glass. Its step scatters from glass to glass by 0.6 to 1.2 V, depending on the layer, so only the mean of many is a prediction. A state's shares are as the DFT code divides it among the atoms, and another division would give other shares.", "zero_of_the_shifts": "The blank only adds HfO₂ to HfO₂, which should shift nothing, yet its vacuum step lies 0.26 ± 0.05 V from that of the stack with no layer, for an unknown cause. So the zero of these shifts is unsure by about that much, and those from the blank were mostly more negative than the measured ones.", "threshold_shift_of_all_cells_V": {"mean": -1.216, "standard_error": 0.086, "cells": 121, "mean_from_the_stack_with_no_layer": -0.967}, "r2SCAN": {"vacuum_step_hafnia_less_silica_eV": 0.817, "slab_gap_eV": 1.513, "highest_filled_state_shares": {"O": 0.95, "Si": 0.0, "Hf": 0.05, "P": 0.0, "Po": 0.0}, "lowest_empty_state_shares": {"O": 0.44, "Si": 0.05, "Hf": 0.0, "P": 0.0, "Po": 0.51}, "threshold_shift_V": -2.093, "largest_force_left_eV_per_angstrom": 0.047, "dopants": {"P": {"effective_coordination_number": 3.89, "oxygen_bond_angstrom": 1.539, "share_of_its_oxygens_on_Si": 0.13, "share_of_its_oxygens_on_Hf": 0.7}, "Po": {"effective_coordination_number": 3.87, "oxygen_bond_angstrom": 2.071, "share_of_its_oxygens_on_Si": 0.75, "share_of_its_oxygens_on_Hf": 0.0}}, "Si_O_Si_bridges": 43, "oxygens_on_one_Si": 10, "O_O_bonds": 0}, "structure_from_the_learned_potentials": {"cell_angstrom": [10.5, 10.5, 30.0], "elements": "O O O O O O Si O Si Si Si O O O O O Si Si Si O O O O O O Si Si Si O O O Si O O O O Si O O O O Si O O O O Si Si O O Si Si O O Si O O O O O Si Si Si Si O O O Si O O O Si O O Hf O O Hf Hf Hf O O O Hf O O O O Hf O O O Hf O O Hf O O O O Hf O Hf O O Hf O O O O O O Hf Hf Hf O Hf Hf O O O Hf Hf O Hf O O O Hf O Hf O O O O O O O O Hf Hf O O Hf P P P O O P O O O O P P O O O O O O O O O O O O O Po Po", "tags": "010001100100101110101101100111011110100001101111011100001100000110101010222211121121122122122121222111221222211122111111122211121211212121222211111111111111111111111111111", "positions_angstrom": [[2.609, 7.785, 8.121], [9.691, 6.26, 11.737], [5.663, 5.964, 8.338], [4.306, 8.141, 6.173], [8.296, 1.01, 6.009], [9.422, 10.356, 10.454], [5.045, 0.38, 14.278], [8.242, 5.737, 7.333], [5.286, 4.387, 8.272], [10.039, 2.159, 14.808], [10.488, 8.053, 6.287], [6.395, 3.799, 7.262], [2.601, 3.173, 9.545], [2.153, 3.563, 5.553], [7.878, 1.226, 11.916], [1.197, 9.744, 9.411], [4.555, 3.084, 13.181], [8.825, 5.439, 5.846], [1.268, 8.152, 8.963], [3.838, 4.085, 7.61], [4.428, 1.212, 9.709], [3.893, 4.543, 13.507], [0.274, 1.742, 5.842], [4.226, 1.783, 14.126], [7.955, 8.952, 11.969], [6.728, 1.001, 6.34], [0.624, 3.317, 6.087], [3.446, 8.568, 13.757], [7.858, 7.023, 9.543], [4.55, 9.657, 13.298], [6.477, 1.127, 7.967], [5.599, 0.334, 9.051], [10.205, 0.478, 15.295], [6.645, 10.252, 10.137], [3.89, 2.696, 11.765], [6.797, 8.0, 7.357], [1.032, 3.358, 9.215], [1.538, 8.068, 5.769], [9.853, 0.628, 8.037], [2.889, 5.972, 6.097], [6.051, 10.086, 5.916], [2.821, 5.764, 13.389], [0.476, 1.933, 9.817], [4.785, 4.361, 5.193], [6.203, 3.096, 13.033], [5.2, 3.72, 9.734], [3.996, 2.696, 10.178], [0.047, 0.416, 9.44], [9.567, 6.902, 5.549], [0.485, 4.616, 10.084], [7.932, 10.333, 11.087], [0.643, 5.886, 11.078], [9.976, 4.324, 5.517], [4.895, 9.647, 8.237], [7.15, 6.618, 8.15], [6.222, 2.207, 5.356], [1.647, 5.48, 12.301], [1.177, 7.208, 10.282], [7.487, 4.775, 5.084], [0.604, 3.731, 7.641], [3.409, 4.463, 6.076], [5.507, 8.925, 6.919], [6.265, 3.812, 5.642], [7.311, 1.91, 13.285], [3.485, 7.195, 12.879], [0.049, 7.833, 7.938], [8.546, 2.398, 14.17], [2.859, 7.511, 6.537], [0.552, 1.876, 13.525], [9.984, 9.557, 5.938], [7.88, 8.465, 15.598], [9.77, 0.587, 6.43], [8.874, 3.618, 22.902], [1.881, 8.869, 22.909], [7.125, 10.282, 23.388], [3.625, 1.223, 24.916], [10.483, 2.084, 20.753], [0.89, 9.945, 17.228], [1.083, 2.474, 19.183], [5.376, 2.37, 24.49], [2.071, 4.306, 19.218], [7.169, 5.343, 17.267], [3.63, 8.914, 24.868], [9.506, 4.854, 17.069], [2.211, 6.063, 14.9], [1.878, 6.147, 23.1], [7.127, 6.473, 24.912], [10.345, 4.882, 21.225], [7.126, 5.032, 23.386], [1.877, 3.619, 22.905], [7.842, 6.897, 13.747], [5.38, 3.616, 22.904], [3.626, 10.282, 23.391], [0.46, 1.271, 17.8], [8.876, 8.867, 22.906], [7.062, 6.107, 19.33], [0.128, 6.473, 24.914], [5.375, 0.895, 23.102], [7.127, 1.224, 24.912], [9.855, 3.672, 18.846], [0.41, 5.866, 19.565], [2.814, 0.111, 16.744], [8.876, 2.37, 24.487], [3.628, 3.664, 24.862], [5.199, 7.082, 19.471], [1.879, 7.618, 24.492], [1.877, 0.896, 23.101], [0.126, 1.224, 24.914], [3.628, 6.471, 24.912], [7.215, 2.454, 20.086], [7.511, 7.673, 20.447], [4.131, 4.935, 20.993], [0.127, 10.284, 23.39], [3.627, 5.032, 23.386], [8.856, 9.171, 20.814], [3.31, 6.423, 17.197], [5.507, 3.538, 20.854], [3.578, 5.712, 19.183], [7.14, 4.864, 21.037], [2.043, 9.405, 13.725], [7.845, 10.193, 19.261], [5.377, 7.619, 24.488], [1.877, 2.37, 24.49], [0.126, 8.915, 24.865], [6.045, 8.973, 19.736], [3.393, 10.128, 21.115], [7.477, 0.026, 16.843], [8.876, 0.894, 23.1], [1.562, 8.732, 20.73], [5.375, 8.867, 22.903], [6.826, 1.245, 18.429], [7.05, 9.912, 21.413], [5.377, 6.144, 23.097], [0.119, 10.053, 21.302], [7.124, 8.915, 24.862], [1.525, 9.391, 18.933], [7.127, 3.666, 24.864], [2.239, 6.889, 20.024], [0.124, 3.666, 24.861], [0.126, 5.034, 23.387], [8.877, 7.619, 24.491], [8.878, 6.146, 23.1], [8.962, 5.988, 18.867], [9.048, 3.37, 20.758], [2.629, 7.105, 16.038], [8.012, 9.11, 17.066], [6.177, 4.135, 17.225], [10.339, 7.676, 20.454], [4.055, 2.13, 21.188], [8.809, 7.47, 14.793], [5.486, 4.362, 18.729], [9.953, 8.275, 14.181], [5.179, 4.075, 16.16], [4.973, 1.325, 17.498], [4.289, 0.004, 17.086], [3.847, 0.892, 20.329], [7.174, 2.941, 17.354], [6.591, 0.663, 14.001], [9.284, 6.338, 15.652], [5.284, 0.526, 19.845], [4.975, 10.183, 15.718], [2.824, 1.273, 19.29], [1.503, 8.049, 16.354], [7.1, 8.208, 17.923], [9.492, 9.043, 17.413], [0.612, 5.706, 17.559], [10.221, 3.324, 15.865], [4.656, 9.395, 18.06], [3.709, 7.979, 15.269], [0.232, 10.243, 13.406], [7.778, 6.926, 11.625]]}, "structure_after_r2SCAN": {"cell_angstrom": [10.5, 10.5, 30.0], "elements": "O O O O O O Si O Si Si Si O O O O O Si Si Si O O O O O O Si Si Si O O O Si O O O O Si O O O O Si O O O O Si Si O O Si Si O O Si O O O O O Si Si Si Si O O O Si O O O Si O O Hf O O Hf Hf Hf O O O Hf O O O O Hf O O O Hf O O Hf O O O O Hf O Hf O O Hf O O O O O O Hf Hf Hf O Hf Hf O O O Hf Hf O Hf O O O Hf O Hf O O O O O O O O Hf Hf O O Hf P P P O O P O O O O P P O O O O O O O O O O O O O Po Po", "tags": "010001100100101110101101100111011110100001101111011100001100000110101010222211121121122122122121222111221222211122111111122211121211212121222211111111111111111111111111111", "positions_angstrom": [[2.609, 7.785, 8.121], [9.593, 6.354, 11.712], [5.663, 5.964, 8.338], [4.306, 8.141, 6.173], [8.296, 1.01, 6.009], [9.328, 10.486, 10.468], [4.722, 0.208, 14.364], [8.242, 5.737, 7.333], [5.286, 4.387, 8.272], [9.746, 1.903, 15.078], [10.488, 8.053, 6.287], [6.395, 3.799, 7.262], [2.569, 3.322, 9.609], [2.153, 3.563, 5.553], [7.759, 1.179, 12.088], [1.118, 9.696, 9.464], [4.346, 2.943, 13.278], [8.825, 5.439, 5.846], [1.256, 8.116, 8.989], [3.838, 4.085, 7.61], [4.343, 1.274, 9.591], [3.622, 4.37, 13.585], [0.274, 1.742, 5.842], [3.931, 1.621, 14.144], [7.95, 8.946, 11.94], [6.728, 1.001, 6.34], [0.624, 3.317, 6.087], [3.129, 8.385, 13.937], [7.798, 6.997, 9.567], [4.21, 9.468, 13.425], [6.477, 1.127, 7.967], [5.554, 0.368, 9.046], [9.918, 0.21, 15.552], [6.56, 10.329, 10.19], [3.869, 2.61, 11.763], [6.797, 8.0, 7.357], [0.996, 3.38, 9.236], [1.538, 8.068, 5.769], [9.853, 0.628, 8.037], [2.889, 5.972, 6.097], [6.051, 10.086, 5.916], [2.558, 5.601, 13.508], [0.529, 1.913, 9.795], [4.785, 4.361, 5.193], [5.998, 2.961, 13.239], [5.182, 3.736, 9.744], [3.953, 2.733, 10.186], [0.012, 0.415, 9.463], [9.567, 6.902, 5.549], [0.326, 4.597, 10.08], [7.86, 10.378, 11.136], [0.526, 5.856, 11.093], [9.976, 4.324, 5.517], [4.895, 9.647, 8.237], [7.15, 6.618, 8.15], [6.222, 2.207, 5.356], [1.432, 5.356, 12.347], [1.166, 7.126, 10.274], [7.487, 4.775, 5.084], [0.604, 3.731, 7.641], [3.409, 4.463, 6.076], [5.507, 8.925, 6.919], [6.265, 3.812, 5.642], [7.06, 1.733, 13.469], [3.212, 7.034, 13.029], [0.049, 7.833, 7.938], [8.227, 2.104, 14.48], [2.859, 7.511, 6.537], [0.215, 1.624, 13.761], [9.984, 9.557, 5.938], [7.552, 8.219, 15.778], [9.77, 0.587, 6.43], [8.542, 3.369, 23.111], [1.549, 8.62, 23.118], [6.792, 10.034, 23.596], [3.292, 0.974, 25.125], [10.148, 1.859, 20.959], [0.597, 9.689, 17.481], [0.733, 2.242, 19.387], [5.044, 2.121, 24.699], [1.718, 4.086, 19.388], [6.807, 5.13, 17.462], [3.297, 8.665, 25.076], [9.124, 4.62, 17.295], [1.924, 5.857, 15.008], [1.545, 5.898, 23.308], [6.795, 6.225, 25.12], [10.013, 4.645, 21.425], [6.794, 4.784, 23.595], [1.544, 3.37, 23.114], [7.568, 6.816, 13.778], [5.047, 3.367, 23.112], [3.293, 10.033, 23.6], [0.103, 0.986, 18.044], [8.544, 8.618, 23.114], [6.699, 5.858, 19.551], [-0.205, 6.225, 25.122], [5.042, 0.647, 23.31], [6.794, 0.975, 25.121], [9.53, 3.43, 19.04], [0.057, 5.634, 19.775], [2.496, -0.104, 16.909], [8.543, 2.122, 24.696], [3.295, 3.416, 25.07], [4.842, 6.864, 19.651], [1.546, 7.369, 24.7], [1.544, 0.648, 23.31], [-0.207, 0.976, 25.123], [3.296, 6.223, 25.121], [6.884, 2.234, 20.269], [7.164, 7.449, 20.612], [3.804, 4.683, 21.163], [-0.206, 10.035, 23.599], [3.294, 4.784, 23.594], [8.516, 8.935, 21.03], [2.964, 6.173, 17.339], [5.17, 3.283, 21.08], [3.226, 5.473, 19.386], [6.793, 4.626, 21.252], [1.716, 9.205, 13.868], [7.525, 9.966, 19.438], [5.045, 7.37, 24.696], [1.544, 2.121, 24.698], [-0.207, 8.666, 25.074], [5.7, 8.739, 19.943], [3.082, 9.872, 21.288], [7.162, -0.206, 17.011], [8.544, 0.645, 23.308], [1.226, 8.48, 20.966], [5.042, 8.619, 23.111], [6.502, 1.019, 18.633], [6.707, 9.682, 21.598], [5.045, 5.896, 23.306], [-0.209, 9.808, 21.491], [6.792, 8.667, 25.071], [1.27, 9.119, 19.145], [6.794, 3.418, 25.072], [1.9, 6.644, 20.225], [-0.209, 3.417, 25.069], [-0.206, 4.785, 23.596], [8.545, 7.37, 24.699], [8.545, 5.897, 23.308], [8.592, 5.701, 19.1], [8.715, 3.139, 20.984], [2.311, 6.885, 16.192], [7.69, 8.88, 17.268], [5.842, 3.905, 17.413], [10.002, 7.446, 20.635], [3.723, 1.87, 21.401], [8.474, 7.248, 14.961], [5.137, 4.11, 18.903], [9.658, 8.05, 14.405], [4.874, 3.841, 16.319], [4.65, 1.147, 17.661], [3.98, -0.169, 17.23], [3.513, 0.652, 20.52], [6.856, 2.723, 17.542], [6.261, 0.435, 13.981], [8.868, 6.031, 15.737], [4.952, 0.306, 20.012], [4.644, 10.073, 15.824], [2.494, 1.051, 19.484], [1.171, 7.815, 16.486], [6.779, 7.972, 18.104], [9.177, 8.789, 17.586], [0.205, 5.517, 17.74], [9.913, 3.076, 16.12], [4.391, 9.208, 18.166], [3.394, 7.784, 15.441], [-0.108, 10.006, 13.682], [7.682, 6.941, 11.667]]}, "run_times": ["melt and quench of 2 cells with the learned potential PET-MAD, 64 runs (171 atoms): 2,550 to 6,141 s each on 4 vCPUs (AMD EPYC, Intel Xeon).", "r²SCAN relaxation, 126 runs (171 atoms): 370 to 3,231 s each on 16 vCPUs (AMD EPYC, Intel Xeon).", "HSE06 single point, 4 runs (171 atoms): 713 to 1,000 s each on 16 vCPUs (AMD EPYC)."]}